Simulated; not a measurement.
{"step": "SiI4* → SiI3* + I*", "face": "TiSi(210)", "about": "Part of a network of reactions for the thermal atomic layer deposition of TiSi on itself. The slab was cut from the crystal at rev-vdW-DF2's lattice (a = 6.520, b = 3.632, c = 4.994 Å), and is 8.2 Å thick, with its lowest 56% of atoms held and Si outermost. In rev-vdW-DF2 it had the lowest surface energy of 38 endings of 9 low-index faces that aren't polar, each in its smallest cell, at chemical potentials midway between those of the film's equilibria with its two neighbouring solids. In rev-vdW-DF2's tests of this slab with Cl, CO and an adatom, a finer k-mesh than the energies' moved an energy of adsorption by up to 0.005 eV (0.3%), a wider cell (where the site was the same) by 0.006 eV (0.4%), and more held layers by 0.03 eV (1.6%), where the percentages are of those energies' mean size.", "method": "Plane-wave PAW DFT in our DFT code. rev-vdW-DF2 made the structures and vibrations, from starts that learned potentials proposed, and r²SCAN+rVV10, optB88-vdW and RPBE are single points on those structures. optB88-vdW is close kin to rev-vdW-DF2, so their agreement shows little, and RPBE has no dispersion, so it binds large fragments too weakly. A star marks what is adsorbed. Each fragment is alone in its cell on a clean face, where a film that grows is crowded and rough. Energies are electronic, with no zero-point energy unless they say so. The slab is Ti32Si32, with its lowest 36 atoms held, in a cell of 0.97 nm² by 25 Å, with a dipole correction. Its k-mesh is 2×2 shifted for structures and 3×3 shifted for energies, which are extrapolated from a Gaussian smearing of 0.2 eV. Each energy had a search for lower electronic states. rev-vdW-DF2's also tested for a magnet, and the other methods have spin only where it found one. Wavenumbers are with the slab held still, so by the reduced mass the stretch of a bond to one of its atoms is too low, by up to about half where that atom is much the lighter. Reactants and products are each at their lowest found, and apart, from runs that aren't among those timed here. For a metal complex that any cycle doses, a whole silane, H2, O2, O3 and N2O, that is only among the forms in which it lands from the gas. Free molecules and solids were relaxed in rev-vdW-DF2 too, in cells and meshes of their own, and each method has one cutoff for them and the slab. Atoms count as bonded within 1.22 times the sum of their covalent radii plus 0.1 Å, and hollows of different stacking aren't told apart.", "search": "The learned potential PET-MAD began 18 scans and 40 guesses with the bonds half made, and refined the lowest, which it also tried at 24 other places. Another learned potential climbed from 32 copies of the lowest tops. DFT tried 4 of the lowest paths, and a lower one may exist. Moves between sites and conformers are taken to be faster than the step. One calculator jumped between all these structures, which is the likely cause of any warning on its trajectory's energy.", "known_errors": ["Against 15 barriers of small molecules on Ru, Rh, Ir and NiAl, derived from measurements (three are those of functionals that match molecular beams, one of them RPBE), the mean absolute error was 0.41 eV (46% of the mean size) in rev-vdW-DF2, 0.50 (55%) in r²SCAN+rVV10, 0.35 (39%) in optB88-vdW and 0.16 (18%) in RPBE. On average rev-vdW-DF2 put the 7 from the gas 0.56 eV (77%) too low, the 5 splittings on the surface 0.29 eV (31%) too low and the 3 recombinations 0.28 eV (22%) too high. In rev-vdW-DF2, 29 differences between them of over 0.2 eV (0.87 on average) were 58% off, and 86% had the right sign. So rev-vdW-DF2 missed our pass mark (0.2 eV and 25%, with differences under 50% off and 85% right in sign). RPBE met it. Trends between faces are barely tested. No measured case had a halogen, a precursor or a large ligand, or was on Mo or a silicide.", "A random 162 steps were searched again on PET-MAD alone, about three times as hard and from another seed. In rev-vdW-DF2 its top was over 0.1 eV lower (about 14% of a typical barrier) in 24, and that much higher in 11. Only 10 of the lower ones were converged saddles that lead to the products, and those were at most 0.5 eV lower.", "As a test of the program alone, VASP made r²SCAN+rVV10 single points on the same structures for 1099 steps of smaller fragments without spin. Its barriers differed from our DFT code's by a mean 0.004 eV (0.6% of their mean size), and by at most 0.03."], "outcome": "The top is a saddle that was converged on DFT's forces, with a negative curvature along its mode. DFT relaxations from its two sides gave the structures before and after it. Those could stop at 0.05 eV/Å, so either may be a shelf and no true minimum.", "top_above_the_reactants_eV": {"rev-vdW-DF2": 0.08, "r²SCAN+rVV10": 0.08, "optB88-vdW": 0.07, "RPBE": 0.07, "range": "0.01 eV, of values near zero (0.01 eV without RPBE)"}, "top_above_the_free_molecule_eV": {"rev-vdW-DF2": -2.85, "r²SCAN+rVV10": -2.56, "optB88-vdW": -2.9, "RPBE": -0.73, "range": "2.17 eV, 96% of their mean size (0.34 eV without RPBE)", "signs": "agree"}, "reaction_energy_eV": {"rev-vdW-DF2": -0.25, "r²SCAN+rVV10": -0.29, "optB88-vdW": -0.31, "RPBE": -0.51, "range": "0.26 eV, 76% of their mean size (0.06 eV without RPBE)", "signs": "agree"}, "rates": {"about": "By transition-state theory, at kT/h over the highest in free energy of the top and the two sides, with no tunnelling, diffusion or count of equivalent paths. Where two fragments meet, a constant is per site, and is to be multiplied by both coverages. The adsorbate's atoms vibrate harmonically on a rigid slab, with imaginary modes and those under 50 cm⁻¹ raised to that, which understates the entropy of what is loosely bound.", "°C": [200, 300, 400], "forward": {"rev-vdW-DF2_zero_point_change_to_the_top_eV": 0.0, "rev-vdW-DF2_prefactor_over_the_top_at_300_°C_per_s": "1.7e+12", "log10_rate_constant_per_s": {"rev-vdW-DF2": [11.4, 11.5, 11.6], "r²SCAN+rVV10": [11.5, 11.6, 11.7], "optB88-vdW": [11.6, 11.7, 11.8], "RPBE": [11.5, 11.7, 11.7], "range": [0.2, 0.2, 0.2], "range_without_RPBE": [0.2, 0.2, 0.2]}}, "backward": {"rev-vdW-DF2_zero_point_change_to_the_top_eV": 0.0, "rev-vdW-DF2_prefactor_over_the_top_at_300_°C_per_s": "1.6e+12", "log10_rate_constant_per_s": {"rev-vdW-DF2": [8.7, 9.3, 9.8], "r²SCAN+rVV10": [8.4, 9.0, 9.5], "optB88-vdW": [8.2, 8.9, 9.4], "RPBE": [6.0, 7.1, 7.9], "range": [2.7, 2.2, 1.9], "range_without_RPBE": [0.5, 0.4, 0.4]}}, "from_the_gas": {"about": "Of an ideal gas that is trapped at every collision, and then either leaves or takes this step, on 15 sites a nm².", "collisions_per_site_and_s_at_10_Pa": [3500.0, 3200.0, 2900.0], "log10_chance_per_collision": {"rev-vdW-DF2": [0.0, 0.0, 0.0], "r²SCAN+rVV10": [0.0, 0.0, 0.0], "optB88-vdW": [0.0, 0.0, 0.0], "RPBE": [0.0, 0.0, 0.0], "range": [0.0, 0.0, 0.0], "range_without_RPBE": [0.0, 0.0, 0.0]}}}, "in_rev-vdW-DF2": {"apart": {"SiI4*": "I to 1 Ti (×2); Si to 1 Si; I to 2 Ti; I to 1 Si and 2 Ti", "I*": "I to 2 Ti", "SiI3*": "I to 1 Ti (×3); Si to 1 Si"}, "along_the_path": {"before": {"eV_against_the_top_on_the_structures_mesh": -0.09, "parting_I1–Si2_Å": 3.02, "bonded": "I to 2 Ti; Si to 1 Si; I to 1 Ti (×2); I to 1 Si and 2 Ti"}, "top": {"eV_against_the_top_on_the_structures_mesh": 0.0, "parting_I1–Si2_Å": 3.56, "bonded": "I to 1 Ti (×3); Si to 1 Si; I to 1 Si and 2 Ti"}, "after": {"eV_against_the_top_on_the_structures_mesh": -0.17, "parting_I1–Si2_Å": 4.4, "bonded": "I to 1 Si and 2 Ti; Si to 1 Si; I to 1 Ti (×2); I to 2 Ti"}}, "at_the_top": {"bonds_to_the_slab_Å": {"I1–Ti(s)": [2.88], "Si2–Si(s)": [2.44], "I3–Ti(s)": [2.81], "I4–Ti(s)": [2.9], "I5–Ti(s)": [2.94, 3.13], "I5–Si(s)": [3.13]}, "own_bonds_Å": {"Si2–I3": 2.72, "Si2–I4": 2.81, "Si2–I5": 3.07}, "bader_charge_e": -1.26, "bader_charges_e": {"I1": -0.47, "Si2": 0.5, "I3": -0.41, "I4": -0.42, "I5": -0.46}, "work_function_eV": {"clean": 4.59, "with_it": 4.78}, "d_band_centre_of_the_bonded_atoms_when_clean_eV": 1.04, "largest_move_of_a_slab_atom_Å": 0.22, "wavenumbers_cm-1": "32i 24 33 41 45 52 57 81 82 84 91 94 161 183 246", "structure_Å": "I1 0.00 0.00 1.92; Si2 0.71 3.47 2.29; I3 3.32 2.74 2.50; I4 1.10 6.24 2.41; I5 -2.33 3.79 1.99; Ti(s) 0.91 0.46 -0.78; Si(s) 0.40 2.90 -0.06; Ti(s) 3.00 2.96 -0.28; Ti(s) 0.69 7.35 -0.25; Si(s) -3.67 3.74 -0.84; Ti(s) -1.38 4.91 -0.78; Ti(s) -1.98 1.86 -0.20"}}, "doubts": ["Some of these results are doubtful; see the notes after them."], "notes_on_the_results": {"doubts": ["On PET-MAD the molecule broke as it landed in 75 of 112 tries, so it probably also has a faster way to split than this one."]}, "run_times": ["a search for a fragment's poses with the learned potential PET-MAD (69 atoms): 666 s on 16 vCPUs (AMD EPYC).", "a search for a step's saddles with the learned potential PET-MAD (69 atoms): 537 s on 16 vCPUs (Intel Xeon).", "rev-vdW-DF2 search for a saddle and its ends in our DFT code, with the learned potential PET-MAD choosing the steps, 4 runs (69 atoms): 237 to 712 s each on 16 vCPUs (AMD EPYC, Intel Xeon).", "rev-vdW-DF2 relaxation of a slab in our DFT code (64 atoms): 52 s on 16 vCPUs (Intel Xeon).", "rev-vdW-DF2 single point on a slab in our DFT code, with a search for lower electronic states, 3 runs (64 to 69 atoms): 60 to 325 s each on 16 vCPUs (AMD EPYC, Intel Xeon).", "r²SCAN+rVV10 single point on a slab in our DFT code, with a search for lower electronic states, 2 runs (64 to 69 atoms): 252 to 346 s each on 16 vCPUs (Intel Xeon).", "optB88-vdW single point on a slab in our DFT code, with a search for lower electronic states, 2 runs (64 to 69 atoms): 31 to 72 s each on 16 vCPUs (AMD EPYC, Intel Xeon).", "RPBE single point on a slab in our DFT code, with a search for lower electronic states, 2 runs (64 to 69 atoms): 32 to 56 s each on 16 vCPUs (Intel Xeon).", "searches for saddles and their ends with a learned potential, and not DFT (69 atoms): 20 s on one shared H100.", "rev-vdW-DF2 force constants of an adsorbate by finite differences in our DFT code (69 atoms): 261 s on 16 vCPUs (AMD EPYC)."]}